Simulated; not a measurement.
{"formula": "B13C2", "space_group": "R-3m", "property": "surface energy and work function", "of": {"face": "(1 0 -1 1)", "termination": "half a plane of B, with C at 0.54 Å beneath it as cut"}, "method": {"name": "r²SCAN on a slab", "program": "dft", "known_error": "In our r²SCAN tests, work functions were 0.2 eV too low on average and up to 0.7 (37 faces of 16 crystals), and five elements' mean surface energies within 21% of measurement; compounds' are untested."}, "notes": ["The surface stress is rough: in our test on one face of a metal, it went from 0.8 to 1.9 N/m with the mesh and the thickness.", "The cut leaves half of one plane on each side, and a face that ends in a whole plane can have very different values.", "The cut breaks 12.2 B–C (1.44 to 1.60 Å) and 4.1 B–B (1.76 Å) bonds per nm², for the two new faces together.", "The slab is bare and stoichiometric. A learned potential (PET-OMat) chose its cut and starting positions, from which r²SCAN relaxed it. A reconstruction may have been missed, and no other thickness was tried."], "caution": "Some of these results are doubtful; see the notes after them.", "values": {"surface_energy_J_per_m2": 3.0, "work_function_eV": 5.01, "tensile_surface_stress_averaged_over_directions_N_per_m": 1.0, "outer_atoms_move_out_from_slab_middle_A": {"B": -0.18}}, "structure": {"cell": {"a": 5.646, "c": 12.092}, "sites": [["B", "3a", 0, 0, 0], ["B", "18h", 0.1054, 0.8946, 0.3869], ["B", "18h", 0.1616, 0.8384, 0.1418], ["C", "6c", 0, 0, 0.1189]], "relaxed_in": "r²SCAN", "starting_structure": "a calculated one from the Materials Project", "slab": {"atoms": 90, "thickness_A": 13.6, "surface_cell": {"a": 5.65, "b": 8.7, "gamma": 90.0}}}, "ground_state": {"method": "r²SCAN", "program": "dft", "energy_above_hull_meV_per_atom": 0, "magnetic_order": "none"}, "notes_on_the_results": {"notes": ["Relaxing moves C atoms by up to 1.0 Å, so the values are of a face that has rearranged, and may no longer end as it was cut.", "Another cut of this face gives 3.21 J/m², as the mean of its two sides."]}, "run_times": {"this_property": ["The learned potential PET-OMat, screening and relaxations of candidate slabs, 3 runs (at most 112 atoms): from 1.9 min (1 face) to 6.1 min (12 faces) on 16 vCPUs (AMD EPYC), summing to 11 min.", "r²SCAN relaxation in a fixed cell, 5 runs (cell with vacuum): from 19 s (45 atoms, 49 k-points, 5 steps) to 6.6 min (90 atoms, 35 k-points, 16 steps) on 16 vCPUs (AMD EPYC), summing to 17 min.", "r²SCAN single point, 10 runs: from 5 s (45 atoms, 100 k-points, cell with vacuum) to 89 s (90 atoms, 70 k-points, cell with vacuum) on 16 vCPUs, summing to 6.2 min.", "Together these used 9.2 vCPU-hours.", "These runs were for 5 cuts of its faces together."]}}